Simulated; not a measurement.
{"material": "amorphous Ta₀.₉Si₀.₁O₂.₄₅ on GaN", "family": "amorphous insulators on GaN and silicon carbide", "design": {"channel": "GaN", "host": "Ta", "guest": "Si", "share": 0.1, "nitrogen": 0}, "what": "one periodic stack of amorphous Ta₀.₉Si₀.₁O₂.₄₅ and GaN(0001), with two interfaces", "formula": "Ga120Ta28H18N120O85Si3", "method": "Quenched from the melt with the learned potential PET-MAD, and partly relaxed in r²SCAN with the channel's inner planes held. The barriers use this stack's line-up, HSE06 edges for the channel, and dielectric-dependent PBE0 edges for the vibrating glass. The channel is two mirrored halves, whose backs are capped with hydrogen and face each other across a gap.", "check_against_measurements": {"summary": "Barriers for holes were compared with 18 photoemission values from three groups, mostly of simple oxides on GaN. A change of insulator within one group's values was 0.63 eV off, against 1.03 eV for predicting no change, but among the metal oxides alone it was hardly better than predicting no change. Barriers for electrons failed the same check (1.6 eV off, no better than no change), and oxynitrides, the interface's own dipole and the other properties are unchecked.", "properties": {"barrier for holes": {"bar": "missed, with an error in a change of 0.63 eV, where 0.5 was allowed and predicting no change gives 1.03", "least_change_taken_as_resolved": "0.65 eV"}}, "failed": {"barrier for electrons": "an error in a change of 1.63 eV, against a bar of 0.50 and 1.60 for predicting no change"}}, "known_limit": "Against 12 measured cases on GaN and SiC, ten of this method's conduction edges were within about 0.8 eV, as often high as low. MgO's was about 3 eV too low, and that of an oxide of Al and Ti 1.5 eV too high. So a change in the barrier for electrons between insulators was no better than predicting none.", "caveats": ["By our own rule, a cell is partly crystallised if its cations' strongest Bragg peak is over half a perfect crystal's. Glassy ones have 0.15 to 0.4 of it, and some lie between.", "The hybrid's gaps of these glasses can miss those of real films by about 2 eV either way. Silica's is 9.9 eV against a measured 8.9 (Afanas'ev and Stesmans, 2000), and MgO's barriers on GaN are 2.3 eV for holes and 0.1 for electrons, against a measured 1.2 and 2.8 (Supardan and colleagues, 2019)."], "against_photoemission": "This very pair wasn't compared. In the check's Ta₂O₅ on GaN, the insulator's conduction edge over the channel's valence edge is 0.78 eV above one group's measured value, and the barrier for holes is 0.44 eV above one group's measured value. This design may miss by another amount.", "quench_ps": 13.8, "partly_crystallised": false, "strongest_bragg_peak_of_the_cations": 0.19, "barriers_ev": {"electrons": 1.229, "holes": 1.404}, "r2scan_gap_at_one_k_point_ev": 2.417, "largest_force_left_ev_angstrom": 0.068, "structure_from_learned_potential": {"lattice_angstrom": [[9.567, 5.524, 0.0], [-9.567, 5.524, 0.0], [0.0, 0.0, 47.847]], "sites_fractional": [["Ga", 0.0016, 0.5049, 0.5878], ["Ga", 0.1675, 0.8359, 0.5848], ["Ga", 0.0009, 0.0006, 0.5863], ["Ga", 0.17, 0.3459, 0.5882], ["Ga", 0.3393, 0.6759, 0.5854], ["Ga", 0.3373, 0.1673, 0.5872], ["Ga", 0.4992, 0.4991, 0.5856], ["Ga", 0.6681, 0.8378, 0.5875], ["Ga", 0.5057, 0.0069, 0.584], ["Ga", 0.6685, 0.3343, 0.5862], ["Ga", 0.8345, 0.6679, 0.5852], ["Ga", 0.8378, 0.1681, 0.5861], ["N", 0.1694, 0.6689, 0.5729], ["N", 0.335, 0.0013, 0.5721], ["N", 0.1694, 0.1738, 0.5759], ["N", 0.3369, 0.5074, 0.5727], ["N", 0.5042, 0.8378, 0.5725], ["N", 0.5012, 0.3343, 0.5726], ["N", 0.6657, 0.6689, 0.574], ["N", 0.835, 0.9996, 0.5726], ["N", 0.6745, 0.1716, 0.5719], ["N", 0.8353, 0.5009, 0.5732], ["N", 0.0006, 0.8364, 0.5716], ["N", 0.0021, 0.3387, 0.5737], ["Ga", 0.1667, 0.6665, 0.5322], ["Ga", 0.3333, 0.0002, 0.5318], ["Ga", 0.1672, 0.168, 0.5333], ["Ga", 0.3336, 0.5008, 0.5321], ["Ga", 0.5008, 0.8336, 0.5319], ["Ga", 0.5002, 0.3332, 0.5321], ["Ga", 0.6664, 0.6673, 0.5326], ["Ga", 0.8333, 0.9996, 0.5322], ["Ga", 0.6684, 0.1677, 0.5317], ["Ga", 0.8339, 0.4997, 0.5324], ["Ga", 0.9999, 0.834, 0.5316], ["Ga", 0.0004, 0.3343, 0.5327], ["N", 0.0, 0.5, 0.5187], ["N", 0.1667, 0.8333, 0.5187], ["N", 0.0, 0.0, 0.5187], ["N", 0.1667, 0.3333, 0.5187], ["N", 0.3333, 0.6667, 0.5187], ["N", 0.3333, 0.1667, 0.5187], ["N", 0.5, 0.5, 0.5187], ["N", 0.6667, 0.8333, 0.5187], ["N", 0.5, 0.0, 0.5187], ["N", 0.6667, 0.3333, 0.5187], ["N", 0.8333, 0.6667, 0.5187], ["N", 0.8333, 0.1667, 0.5187], ["Ga", 0.0, 0.5, 0.4778], ["Ga", 0.1667, 0.8333, 0.4778], ["Ga", 0.0, 0.0, 0.4778], ["Ga", 0.1667, 0.3333, 0.4778], ["Ga", 0.3333, 0.6667, 0.4778], ["Ga", 0.3333, 0.1667, 0.4778], ["Ga", 0.5, 0.5, 0.4778], ["Ga", 0.6667, 0.8333, 0.4778], ["Ga", 0.5, 0.0, 0.4778], ["Ga", 0.6667, 0.3333, 0.4778], ["Ga", 0.8333, 0.6667, 0.4778], ["Ga", 0.8333, 0.1667, 0.4778], ["N", 0.1667, 0.6667, 0.4645], ["N", 0.3333, 1.0, 0.4645], ["N", 0.1667, 0.1667, 0.4645], ["N", 0.3333, 0.5, 0.4645], ["N", 0.5, 0.8333, 0.4645], ["N", 0.5, 0.3333, 0.4645], ["N", 0.6667, 0.6667, 0.4645], ["N", 0.8333, 1.0, 0.4645], ["N", 0.6667, 0.1667, 0.4645], ["N", 0.8333, 0.5, 0.4645], ["N", 0.0, 0.8333, 0.4645], ["N", 1.0, 0.3333, 0.4645], ["Ga", 0.1667, 0.6667, 0.4236], ["Ga", 0.3333, 1.0, 0.4236], ["Ga", 0.1667, 0.1667, 0.4236], ["Ga", 0.3333, 0.5, 0.4236], ["Ga", 0.5, 0.8333, 0.4236], ["Ga", 0.5, 0.3333, 0.4236], ["Ga", 0.6667, 0.6667, 0.4236], ["Ga", 0.8333, 1.0, 0.4236], ["Ga", 0.6667, 0.1667, 0.4236], ["Ga", 0.8333, 0.5, 0.4236], ["Ga", 0.0, 0.8333, 0.4236], ["Ga", 1.0, 0.3333, 0.4236], ["N", 0.0, 0.5, 0.4102], ["N", 0.1667, 0.8333, 0.4102], ["N", 0.0, 0.0, 0.4102], ["N", 0.1667, 0.3333, 0.4102], ["N", 0.3333, 0.6667, 0.4102], ["N", 0.3333, 0.1667, 0.4102], ["N", 0.5, 0.5, 0.4102], ["N", 0.6667, 0.8333, 0.4102], ["N", 0.5, 0.0, 0.4102], ["N", 0.6667, 0.3333, 0.4102], ["N", 0.8333, 0.6667, 0.4102], ["N", 0.8333, 0.1667, 0.4102], ["Ga", 0.0, 0.5, 0.3693], ["Ga", 0.1667, 0.8333, 0.3693], ["Ga", 0.0, 0.0, 0.3693], ["Ga", 0.1667, 0.3333, 0.3693], ["Ga", 0.3333, 0.6667, 0.3693], ["Ga", 0.3333, 0.1667, 0.3693], ["Ga", 0.5, 0.5, 0.3693], ["Ga", 0.6667, 0.8333, 0.3693], ["Ga", 0.5, 0.0, 0.3693], ["Ga", 0.6667, 0.3333, 0.3693], ["Ga", 0.8333, 0.6667, 0.3693], ["Ga", 0.8333, 0.1667, 0.3693], ["N", 0.1667, 0.6667, 0.3559], ["N", 0.3333, 1.0, 0.3559], ["N", 0.1667, 0.1667, 0.3559], ["N", 0.3333, 0.5, 0.3559], ["N", 0.5, 0.8333, 0.3559], ["N", 0.5, 0.3333, 0.3559], ["N", 0.6667, 0.6667, 0.3559], ["N", 0.8333, 1.0, 0.3559], ["N", 0.6667, 0.1667, 0.3559], ["N", 0.8333, 0.5, 0.3559], ["N", 0.0, 0.8333, 0.3559], ["N", 1.0, 0.3333, 0.3559], ["H", 0.3333, 1.0, 0.3346], ["H", 0.1667, 0.1667, 0.3346], ["H", 0.3333, 0.5, 0.3346], ["H", 0.5, 0.8333, 0.3346], ["H", 0.6667, 0.6667, 0.3346], ["H", 0.6667, 0.1667, 0.3346], ["H", 0.8333, 0.5, 0.3346], ["H", 0.0, 0.8333, 0.3346], ["H", 1.0, 0.3333, 0.3346], ["Ga", 0.9955, 0.4948, 0.9974], ["Ga", 0.1698, 0.8376, 0.997], ["Ga", 0.0017, 0.0036, 0.9994], ["Ga", 0.1647, 0.3331, 0.005], ["Ga", 0.3305, 0.6636, 0.0011], ["Ga", 0.3294, 0.1698, 0.0016], ["Ga", 0.4989, 0.4995, 0.0015], ["Ga", 0.6668, 0.8326, 0.0007], ["Ga", 0.5006, 0.0039, 0.9993], ["Ga", 0.6617, 0.3319, 0.0009], ["Ga", 0.83, 0.6657, 0.9989], ["Ga", 0.8326, 0.1652, 0.0014], ["N", 0.1617, 0.666, 0.0114], ["N", 0.3321, 0.002, 0.013], ["N", 0.1629, 0.1643, 0.0156], ["N", 0.334, 0.5012, 0.015], ["N", 0.4985, 0.8338, 0.0125], ["N", 0.4967, 0.3335, 0.0151], ["N", 0.6657, 0.6668, 0.0141], ["N", 0.8329, 0.9976, 0.0141], ["N", 0.6663, 0.1672, 0.0136], ["N", 0.8323, 0.4999, 0.0121], ["N", 0.0006, 0.8332, 0.0112], ["N", 0.9951, 0.3341, 0.0144], ["Ga", 0.165, 0.6666, 0.0532], ["Ga", 0.3329, 0.9999, 0.0538], ["Ga", 0.1661, 0.1654, 0.0553], ["Ga", 0.3345, 0.5008, 0.0552], ["Ga", 0.5002, 0.8338, 0.0539], ["Ga", 0.4995, 0.3333, 0.0549], ["Ga", 0.667, 0.6668, 0.0544], ["Ga", 0.8339, 0.9996, 0.0544], ["Ga", 0.6664, 0.1666, 0.0542], ["Ga", 0.8336, 0.5002, 0.0534], ["Ga", 0.0005, 0.8335, 0.053], ["Ga", 0.9984, 0.3339, 0.0547], ["N", 0.0, 0.5, 0.0677], ["N", 0.1667, 0.8333, 0.0677], ["N", 0.0, 0.0, 0.0677], ["N", 0.1667, 0.3333, 0.0677], ["N", 0.3333, 0.6667, 0.0677], ["N", 0.3333, 0.1667, 0.0677], ["N", 0.5, 0.5, 0.0677], ["N", 0.6667, 0.8333, 0.0677], ["N", 0.5, 0.0, 0.0677], ["N", 0.6667, 0.3333, 0.0677], ["N", 0.8333, 0.6667, 0.0677], ["N", 0.8333, 0.1667, 0.0677], ["Ga", 0.0, 0.5, 0.1086], ["Ga", 0.1667, 0.8333, 0.1086], ["Ga", 0.0, 0.0, 0.1086], ["Ga", 0.1667, 0.3333, 0.1086], ["Ga", 0.3333, 0.6667, 0.1086], ["Ga", 0.3333, 0.1667, 0.1086], ["Ga", 0.5, 0.5, 0.1086], ["Ga", 0.6667, 0.8333, 0.1086], ["Ga", 0.5, 0.0, 0.1086], ["Ga", 0.6667, 0.3333, 0.1086], ["Ga", 0.8333, 0.6667, 0.1086], ["Ga", 0.8333, 0.1667, 0.1086], ["N", 0.1667, 0.6667, 0.1219], ["N", 0.3333, 1.0, 0.1219], ["N", 0.1667, 0.1667, 0.1219], ["N", 0.3333, 0.5, 0.1219], ["N", 0.5, 0.8333, 0.1219], ["N", 0.5, 0.3333, 0.1219], ["N", 0.6667, 0.6667, 0.1219], ["N", 0.8333, 1.0, 0.1219], ["N", 0.6667, 0.1667, 0.1219], ["N", 0.8333, 0.5, 0.1219], ["N", 0.0, 0.8333, 0.1219], ["N", 1.0, 0.3333, 0.1219], ["Ga", 0.1667, 0.6667, 0.1628], ["Ga", 0.3333, 1.0, 0.1628], ["Ga", 0.1667, 0.1667, 0.1628], ["Ga", 0.3333, 0.5, 0.1628], ["Ga", 0.5, 0.8333, 0.1628], ["Ga", 0.5, 0.3333, 0.1628], ["Ga", 0.6667, 0.6667, 0.1628], ["Ga", 0.8333, 1.0, 0.1628], ["Ga", 0.6667, 0.1667, 0.1628], ["Ga", 0.8333, 0.5, 0.1628], ["Ga", 0.0, 0.8333, 0.1628], ["Ga", 1.0, 0.3333, 0.1628], ["N", 0.0, 0.5, 0.1762], ["N", 0.1667, 0.8333, 0.1762], ["N", 0.0, 0.0, 0.1762], ["N", 0.1667, 0.3333, 0.1762], ["N", 0.3333, 0.6667, 0.1762], ["N", 0.3333, 0.1667, 0.1762], ["N", 0.5, 0.5, 0.1762], ["N", 0.6667, 0.8333, 0.1762], ["N", 0.5, 0.0, 0.1762], ["N", 0.6667, 0.3333, 0.1762], ["N", 0.8333, 0.6667, 0.1762], ["N", 0.8333, 0.1667, 0.1762], ["Ga", 0.0, 0.5, 0.2171], ["Ga", 0.1667, 0.8333, 0.2171], ["Ga", 0.0, 0.0, 0.2171], ["Ga", 0.1667, 0.3333, 0.2171], ["Ga", 0.3333, 0.6667, 0.2171], ["Ga", 0.3333, 0.1667, 0.2171], ["Ga", 0.5, 0.5, 0.2171], ["Ga", 0.6667, 0.8333, 0.2171], ["Ga", 0.5, 0.0, 0.2171], ["Ga", 0.6667, 0.3333, 0.2171], ["Ga", 0.8333, 0.6667, 0.2171], ["Ga", 0.8333, 0.1667, 0.2171], ["N", 0.1667, 0.6667, 0.2305], ["N", 0.3333, 1.0, 0.2305], ["N", 0.1667, 0.1667, 0.2305], ["N", 0.3333, 0.5, 0.2305], ["N", 0.5, 0.8333, 0.2305], ["N", 0.5, 0.3333, 0.2305], ["N", 0.6667, 0.6667, 0.2305], ["N", 0.8333, 1.0, 0.2305], ["N", 0.6667, 0.1667, 0.2305], ["N", 0.8333, 0.5, 0.2305], ["N", 0.0, 0.8333, 0.2305], ["N", 1.0, 0.3333, 0.2305], ["H", 0.3333, 1.0, 0.2518], ["H", 0.1667, 0.1667, 0.2518], ["H", 0.3333, 0.5, 0.2518], ["H", 0.5, 0.8333, 0.2518], ["H", 0.6667, 0.6667, 0.2518], ["H", 0.6667, 0.1667, 0.2518], ["H", 0.8333, 0.5, 0.2518], ["H", 0.0, 0.8333, 0.2518], ["H", 1.0, 0.3333, 0.2518], ["O", 0.9658, 0.1215, 0.6771], ["O", 0.5316, 0.0245, 0.6218], ["O", 0.2267, 0.2551, 0.6633], ["Ta", 0.7158, 0.4729, 0.8799], ["O", 0.6938, 0.0908, 0.7832], ["O", 0.8584, 0.5066, 0.9054], ["O", 0.1357, 0.8289, 0.6223], ["O", 0.0067, 0.8775, 0.862], ["Ta", 0.6576, 0.656, 0.9378], ["O", 0.8029, 0.4663, 0.8467], ["Ta", 0.3523, 0.9481, 0.9334], ["O", 0.4835, 0.6317, 0.9175], ["Ta", 0.9881, 0.4516, 0.9202], ["O", 0.3184, 0.3058, 0.9176], ["Ta", 0.842, 0.0099, 0.6486], ["O", 0.6203, 0.4828, 0.9183], ["Ta", 0.8277, 0.0042, 0.9394], ["O", 0.4508, 0.1564, 0.9205], ["O", 0.99, 0.1266, 0.9164], ["Ta", 0.9883, 0.8075, 0.6444], ["O", 0.6623, 0.8654, 0.6262], ["O", 0.5817, 0.5656, 0.6756], ["O", 0.0025, 0.0083, 0.8188], ["O", 0.1438, 0.0939, 0.7085], ["O", 0.8207, 0.1302, 0.9637], ["O", 0.6084, 0.3157, 0.9644], ["Ta", 0.4069, 0.4213, 0.6594], ["O", 0.1792, 0.6592, 0.6813], ["O", 0.7432, 0.8879, 0.7778], ["O", 0.8, 0.6462, 0.8039], ["O", 0.7148, 0.144, 0.8392], ["O", 0.7475, 0.4933, 0.7101], ["Ta", 0.8236, 0.4936, 0.8062], ["Ta", 0.8504, 0.8463, 0.8001], ["Ta", 0.1944, 0.5679, 0.6449], ["O", 0.4461, 0.0691, 0.8378], ["O", 0.7892, 0.8173, 0.9129], ["O", 0.1503, 0.4109, 0.9201], ["Ta", 0.5889, 0.1309, 0.8105], ["O", 0.5802, 0.8985, 0.732], ["O", 0.8655, 0.4847, 0.7661], ["O", 0.3518, 0.7191, 0.6269], ["O", 0.1774, 0.9207, 0.816], ["O", 0.3095, 0.6296, 0.9633], ["Ta", 0.5126, 0.1801, 0.6475], ["Ta", 0.0495, 0.981, 0.7393], ["O", 0.1452, 0.9004, 0.6742], ["Ta", 0.8256, 0.8383, 0.8705], ["O", 0.9753, 0.4091, 0.6947], ["Ta", 0.4793, 0.318, 0.9398], ["O", 0.1496, 0.3261, 0.7109], ["O", 0.0337, 0.5361, 0.6263], ["Ta", 0.7925, 0.3464, 0.705], ["Ta", 0.0646, 0.5624, 0.7684], ["O", 0.3661, 0.6342, 0.7255], ["O", 0.927, 0.662, 0.6757], ["Ta", 0.0924, 0.7685, 0.7017], ["O", 0.3104, 0.2045, 0.9639], ["Ta", 0.4026, 0.1102, 0.8743], ["O", 0.1836, 0.893, 0.734], ["O", 0.7952, 0.66, 0.9611], ["O", 0.917, 0.0471, 0.7415], ["O", 0.4266, 0.0317, 0.7836], ["Ta", 0.2357, 0.9356, 0.7781], ["Ta", 0.1536, 0.227, 0.9388], ["O", 0.0107, 0.5317, 0.8085], ["O", 0.1943, 0.4237, 0.6239], ["O", 0.7445, 0.8045, 0.8348], ["O", 0.4736, 0.3001, 0.6702], ["O", 0.8716, 0.2881, 0.8948], ["O", 0.1299, 0.4525, 0.7534], ["O", 0.2022, 0.8671, 0.9583], ["O", 0.2025, 0.7477, 0.7767], ["O", 0.4613, 0.4667, 0.6234], ["Si", 0.1222, 0.2015, 0.6893], ["O", 0.1395, 0.6207, 0.9104], ["O", 0.2434, 0.1125, 0.8552], ["O", 0.6495, 0.3167, 0.8031], ["O", 0.8749, 0.1491, 0.623], ["O", 0.4476, 0.9998, 0.6693], ["O", 0.9758, 0.9653, 0.6257], ["O", 0.0122, 0.0366, 0.9611], ["O", 0.8445, 0.6698, 0.6231], ["O", 0.7644, 0.1988, 0.7312], ["O", 0.0817, 0.6189, 0.7286], ["O", 0.8247, 0.0069, 0.8696], ["O", 0.8313, 0.8272, 0.6684], ["O", 0.1499, 0.332, 0.9676], ["Ta", 0.7407, 0.0343, 0.7501], ["Ta", 0.7534, 0.6639, 0.6944], ["O", 0.7055, 0.0132, 0.9143], ["O", 0.5084, 0.5054, 0.9627], ["O", 0.5559, 0.0727, 0.8836], ["O", 0.6863, 0.2529, 0.6761], ["O", 0.7134, 0.635, 0.8732], ["Ta", 0.1773, 0.5097, 0.7117], ["Si", 0.5206, 0.7501, 0.7145], ["Si", 0.116, 0.9898, 0.838], ["O", 0.6965, 0.0121, 0.6693], ["O", 0.1982, 0.0809, 0.7656], ["O", 0.2752, 0.9554, 0.8957], ["O", 0.5399, 0.3112, 0.8744], ["O", 0.2871, 0.5085, 0.6745], ["O", 0.3632, 0.1469, 0.6242], ["Ta", 0.311, 0.6155, 0.9259], ["O", 0.3881, 0.8118, 0.9197], ["O", 0.9688, 0.462, 0.9585], ["O", 0.4928, 0.7699, 0.6821], ["O", 0.9811, 0.8502, 0.773], ["Ta", 0.7408, 0.1175, 0.8793], ["O", 0.9368, 0.7977, 0.7182], ["Ta", 0.5213, 0.8983, 0.6523], ["O", 0.4882, 0.0089, 0.9616], ["O", 0.6857, 0.8287, 0.9613], ["O", 0.6508, 0.7199, 0.7192], ["O", 0.6523, 0.3091, 0.6238]]}, "structure_after_r2scan": {"lattice_angstrom": [[9.567, 5.524, 0.0], [-9.567, 5.524, 0.0], [0.0, 0.0, 47.847]], "sites_fractional": [["Ga", 0.0025, 0.5032, 0.5876], ["Ga", 0.168, 0.8346, 0.5846], ["Ga", 0.0009, 0.9981, 0.5862], ["Ga", 0.1707, 0.3428, 0.5882], ["Ga", 0.3391, 0.6738, 0.5855], ["Ga", 0.3386, 0.1657, 0.5872], ["Ga", 0.4996, 0.4969, 0.5854], ["Ga", 0.6681, 0.8357, 0.5874], ["Ga", 0.5061, 0.0047, 0.5842], ["Ga", 0.6694, 0.3321, 0.5862], ["Ga", 0.8351, 0.6659, 0.5852], ["Ga", 0.8381, 0.1658, 0.5863], ["N", 0.1699, 0.6675, 0.5728], ["N", 0.336, 1.0, 0.5721], ["N", 0.1701, 0.1713, 0.5758], ["N", 0.3371, 0.5056, 0.5728], ["N", 0.5041, 0.8356, 0.5725], ["N", 0.5024, 0.3325, 0.5725], ["N", 0.6665, 0.6672, 0.5741], ["N", 0.8352, 0.9976, 0.5726], ["N", 0.6749, 0.1693, 0.572], ["N", 0.836, 0.4991, 0.5732], ["N", 0.0008, 0.8344, 0.5716], ["N", 0.0027, 0.3365, 0.5738], ["Ga", 0.1669, 0.6664, 0.5322], ["Ga", 0.3336, 0.0001, 0.5318], ["Ga", 0.1673, 0.1677, 0.5333], ["Ga", 0.3335, 0.5007, 0.5322], ["Ga", 0.5007, 0.8334, 0.5319], ["Ga", 0.5004, 0.3329, 0.5321], ["Ga", 0.6666, 0.6672, 0.5326], ["Ga", 0.8333, 0.9994, 0.5322], ["Ga", 0.6685, 0.1675, 0.5319], ["Ga", 0.8339, 0.4994, 0.5324], ["Ga", 0.9999, 0.8337, 0.5316], ["Ga", 0.0004, 0.334, 0.5328], ["N", 0.0, 0.5, 0.5187], ["N", 0.1667, 0.8333, 0.5187], ["N", 0.0, 0.0, 0.5187], ["N", 0.1667, 0.3333, 0.5187], ["N", 0.3333, 0.6667, 0.5187], ["N", 0.3333, 0.1667, 0.5187], ["N", 0.5, 0.5, 0.5187], ["N", 0.6667, 0.8333, 0.5187], ["N", 0.5, 0.0, 0.5187], ["N", 0.6667, 0.3333, 0.5187], ["N", 0.8333, 0.6667, 0.5187], ["N", 0.8333, 0.1667, 0.5187], ["Ga", 0.0, 0.5, 0.4778], ["Ga", 0.1667, 0.8333, 0.4778], ["Ga", 0.0, 0.0, 0.4778], ["Ga", 0.1667, 0.3333, 0.4778], ["Ga", 0.3333, 0.6667, 0.4778], ["Ga", 0.3333, 0.1667, 0.4778], ["Ga", 0.5, 0.5, 0.4778], ["Ga", 0.6667, 0.8333, 0.4778], ["Ga", 0.5, 0.0, 0.4778], ["Ga", 0.6667, 0.3333, 0.4778], ["Ga", 0.8333, 0.6667, 0.4778], ["Ga", 0.8333, 0.1667, 0.4778], ["N", 0.1667, 0.6667, 0.4645], ["N", 0.3333, 1.0, 0.4645], ["N", 0.1667, 0.1667, 0.4645], ["N", 0.3333, 0.5, 0.4645], ["N", 0.5, 0.8333, 0.4645], ["N", 0.5, 0.3333, 0.4645], ["N", 0.6667, 0.6667, 0.4645], ["N", 0.8333, 1.0, 0.4645], ["N", 0.6667, 0.1667, 0.4645], ["N", 0.8333, 0.5, 0.4645], ["N", 0.0, 0.8333, 0.4645], ["N", 1.0, 0.3333, 0.4645], ["Ga", 0.1667, 0.6667, 0.4236], ["Ga", 0.3333, 1.0, 0.4236], ["Ga", 0.1667, 0.1667, 0.4236], ["Ga", 0.3333, 0.5, 0.4236], ["Ga", 0.5, 0.8333, 0.4236], ["Ga", 0.5, 0.3333, 0.4236], ["Ga", 0.6667, 0.6667, 0.4236], ["Ga", 0.8333, 1.0, 0.4236], ["Ga", 0.6667, 0.1667, 0.4236], ["Ga", 0.8333, 0.5, 0.4236], ["Ga", 0.0, 0.8333, 0.4236], ["Ga", 1.0, 0.3333, 0.4236], ["N", 0.0, 0.5, 0.4102], ["N", 0.1667, 0.8333, 0.4102], ["N", 0.0, 0.0, 0.4102], ["N", 0.1667, 0.3333, 0.4102], ["N", 0.3333, 0.6667, 0.4102], ["N", 0.3333, 0.1667, 0.4102], ["N", 0.5, 0.5, 0.4102], ["N", 0.6667, 0.8333, 0.4102], ["N", 0.5, 0.0, 0.4102], ["N", 0.6667, 0.3333, 0.4102], ["N", 0.8333, 0.6667, 0.4102], ["N", 0.8333, 0.1667, 0.4102], ["Ga", 0.0, 0.5, 0.3693], ["Ga", 0.1667, 0.8333, 0.3693], ["Ga", 0.0, 0.0, 0.3693], ["Ga", 0.1667, 0.3333, 0.3693], ["Ga", 0.3333, 0.6667, 0.3693], ["Ga", 0.3333, 0.1667, 0.3693], ["Ga", 0.5, 0.5, 0.3693], ["Ga", 0.6667, 0.8333, 0.3693], ["Ga", 0.5, 0.0, 0.3693], ["Ga", 0.6667, 0.3333, 0.3693], ["Ga", 0.8333, 0.6667, 0.3693], ["Ga", 0.8333, 0.1667, 0.3693], ["N", 0.1667, 0.6667, 0.3559], ["N", 0.3333, 1.0, 0.3559], ["N", 0.1667, 0.1667, 0.3559], ["N", 0.3333, 0.5, 0.3559], ["N", 0.5, 0.8333, 0.3559], ["N", 0.5, 0.3333, 0.3559], ["N", 0.6667, 0.6667, 0.3559], ["N", 0.8333, 1.0, 0.3559], ["N", 0.6667, 0.1667, 0.3559], ["N", 0.8333, 0.5, 0.3559], ["N", 0.0, 0.8333, 0.3559], ["N", 1.0, 0.3333, 0.3559], ["H", 0.3333, 1.0, 0.3346], ["H", 0.1667, 0.1667, 0.3346], ["H", 0.3333, 0.5, 0.3346], ["H", 0.5, 0.8333, 0.3346], ["H", 0.6667, 0.6667, 0.3346], ["H", 0.6667, 0.1667, 0.3346], ["H", 0.8333, 0.5, 0.3346], ["H", 0.0, 0.8333, 0.3346], ["H", 1.0, 0.3333, 0.3346], ["Ga", 0.9945, 0.4941, 0.9972], ["Ga", 0.1689, 0.8367, 0.997], ["Ga", 0.0009, 0.0029, 0.9995], ["Ga", 0.1636, 0.3328, 0.0049], ["Ga", 0.3295, 0.663, 0.0009], ["Ga", 0.3282, 0.1693, 0.0018], ["Ga", 0.498, 0.4988, 0.0015], ["Ga", 0.6659, 0.8317, 0.0007], ["Ga", 0.4993, 0.0026, 0.9991], ["Ga", 0.6606, 0.3308, 0.0006], ["Ga", 0.8293, 0.6648, 0.9989], ["Ga", 0.8316, 0.1645, 0.001], ["N", 0.1609, 0.6653, 0.0114], ["N", 0.3314, 0.0015, 0.0129], ["N", 0.162, 0.1641, 0.0156], ["N", 0.3333, 0.5007, 0.0149], ["N", 0.4979, 0.833, 0.0124], ["N", 0.4961, 0.333, 0.015], ["N", 0.6652, 0.6662, 0.014], ["N", 0.8321, 0.9972, 0.0139], ["N", 0.6653, 0.1661, 0.0134], ["N", 0.8312, 0.4988, 0.012], ["N", 0.9999, 0.8327, 0.0112], ["N", 0.994, 0.3335, 0.0143], ["Ga", 0.1648, 0.6664, 0.0532], ["Ga", 0.3329, 0.9998, 0.0538], ["Ga", 0.1659, 0.1654, 0.0553], ["Ga", 0.3344, 0.5007, 0.0551], ["Ga", 0.5001, 0.8337, 0.0538], ["Ga", 0.4995, 0.3334, 0.0549], ["Ga", 0.6669, 0.6668, 0.0544], ["Ga", 0.8337, 0.9996, 0.0543], ["Ga", 0.6663, 0.1665, 0.0541], ["Ga", 0.8335, 0.5, 0.0534], ["Ga", 0.0004, 0.8333, 0.053], ["Ga", 0.9981, 0.3338, 0.0546], ["N", 0.0, 0.5, 0.0677], ["N", 0.1667, 0.8333, 0.0677], ["N", 0.0, 0.0, 0.0677], ["N", 0.1667, 0.3333, 0.0677], ["N", 0.3333, 0.6667, 0.0677], ["N", 0.3333, 0.1667, 0.0677], ["N", 0.5, 0.5, 0.0677], ["N", 0.6667, 0.8333, 0.0677], ["N", 0.5, 0.0, 0.0677], ["N", 0.6667, 0.3333, 0.0677], ["N", 0.8333, 0.6667, 0.0677], ["N", 0.8333, 0.1667, 0.0677], ["Ga", 0.0, 0.5, 0.1086], ["Ga", 0.1667, 0.8333, 0.1086], ["Ga", 0.0, 0.0, 0.1086], ["Ga", 0.1667, 0.3333, 0.1086], ["Ga", 0.3333, 0.6667, 0.1086], ["Ga", 0.3333, 0.1667, 0.1086], ["Ga", 0.5, 0.5, 0.1086], ["Ga", 0.6667, 0.8333, 0.1086], ["Ga", 0.5, 0.0, 0.1086], ["Ga", 0.6667, 0.3333, 0.1086], ["Ga", 0.8333, 0.6667, 0.1086], ["Ga", 0.8333, 0.1667, 0.1086], ["N", 0.1667, 0.6667, 0.1219], ["N", 0.3333, 1.0, 0.1219], ["N", 0.1667, 0.1667, 0.1219], ["N", 0.3333, 0.5, 0.1219], ["N", 0.5, 0.8333, 0.1219], ["N", 0.5, 0.3333, 0.1219], ["N", 0.6667, 0.6667, 0.1219], ["N", 0.8333, 1.0, 0.1219], ["N", 0.6667, 0.1667, 0.1219], ["N", 0.8333, 0.5, 0.1219], ["N", 0.0, 0.8333, 0.1219], ["N", 1.0, 0.3333, 0.1219], ["Ga", 0.1667, 0.6667, 0.1628], ["Ga", 0.3333, 1.0, 0.1628], ["Ga", 0.1667, 0.1667, 0.1628], ["Ga", 0.3333, 0.5, 0.1628], ["Ga", 0.5, 0.8333, 0.1628], ["Ga", 0.5, 0.3333, 0.1628], ["Ga", 0.6667, 0.6667, 0.1628], ["Ga", 0.8333, 1.0, 0.1628], ["Ga", 0.6667, 0.1667, 0.1628], ["Ga", 0.8333, 0.5, 0.1628], ["Ga", 0.0, 0.8333, 0.1628], ["Ga", 1.0, 0.3333, 0.1628], ["N", 0.0, 0.5, 0.1762], ["N", 0.1667, 0.8333, 0.1762], ["N", 0.0, 0.0, 0.1762], ["N", 0.1667, 0.3333, 0.1762], ["N", 0.3333, 0.6667, 0.1762], ["N", 0.3333, 0.1667, 0.1762], ["N", 0.5, 0.5, 0.1762], ["N", 0.6667, 0.8333, 0.1762], ["N", 0.5, 0.0, 0.1762], ["N", 0.6667, 0.3333, 0.1762], ["N", 0.8333, 0.6667, 0.1762], ["N", 0.8333, 0.1667, 0.1762], ["Ga", 0.0, 0.5, 0.2171], ["Ga", 0.1667, 0.8333, 0.2171], ["Ga", 0.0, 0.0, 0.2171], ["Ga", 0.1667, 0.3333, 0.2171], ["Ga", 0.3333, 0.6667, 0.2171], ["Ga", 0.3333, 0.1667, 0.2171], ["Ga", 0.5, 0.5, 0.2171], ["Ga", 0.6667, 0.8333, 0.2171], ["Ga", 0.5, 0.0, 0.2171], ["Ga", 0.6667, 0.3333, 0.2171], ["Ga", 0.8333, 0.6667, 0.2171], ["Ga", 0.8333, 0.1667, 0.2171], ["N", 0.1667, 0.6667, 0.2305], ["N", 0.3333, 1.0, 0.2305], ["N", 0.1667, 0.1667, 0.2305], ["N", 0.3333, 0.5, 0.2305], ["N", 0.5, 0.8333, 0.2305], ["N", 0.5, 0.3333, 0.2305], ["N", 0.6667, 0.6667, 0.2305], ["N", 0.8333, 1.0, 0.2305], ["N", 0.6667, 0.1667, 0.2305], ["N", 0.8333, 0.5, 0.2305], ["N", 0.0, 0.8333, 0.2305], ["N", 1.0, 0.3333, 0.2305], ["H", 0.3333, 1.0, 0.2518], ["H", 0.1667, 0.1667, 0.2518], ["H", 0.3333, 0.5, 0.2518], ["H", 0.5, 0.8333, 0.2518], ["H", 0.6667, 0.6667, 0.2518], ["H", 0.6667, 0.1667, 0.2518], ["H", 0.8333, 0.5, 0.2518], ["H", 0.0, 0.8333, 0.2518], ["H", 1.0, 0.3333, 0.2518], ["O", 0.969, 0.1152, 0.6765], ["O", 0.5335, 0.0182, 0.6219], ["O", 0.2301, 0.2458, 0.6635], ["Ta", 0.7101, 0.4659, 0.8795], ["O", 0.6924, 0.0761, 0.7833], ["O", 0.8543, 0.4999, 0.9047], ["O", 0.1382, 0.8274, 0.622], ["O", 0.0049, 0.8713, 0.862], ["Ta", 0.6568, 0.6517, 0.9378], ["O", 0.7926, 0.4547, 0.8459], ["Ta", 0.3502, 0.9431, 0.9333], ["O", 0.4824, 0.6283, 0.9178], ["Ta", 0.9865, 0.4491, 0.9201], ["O", 0.3156, 0.3011, 0.9174], ["Ta", 0.8431, 0.0026, 0.6485], ["O", 0.6175, 0.4785, 0.9183], ["Ta", 0.8258, 0.0001, 0.9394], ["O", 0.4457, 0.151, 0.9206], ["O", 0.9884, 0.1222, 0.9162], ["Ta", 0.99, 0.8017, 0.6444], ["O", 0.662, 0.858, 0.6262], ["O", 0.5834, 0.5601, 0.6747], ["O", 0.0007, 0.9984, 0.818], ["O", 0.143, 0.0814, 0.7082], ["O", 0.8196, 0.1277, 0.9633], ["O", 0.6058, 0.3108, 0.9642], ["Ta", 0.4083, 0.4138, 0.659], ["O", 0.1799, 0.648, 0.6818], ["O", 0.7414, 0.872, 0.777], ["O", 0.7961, 0.633, 0.8026], ["O", 0.7127, 0.1344, 0.8389], ["O", 0.7476, 0.4856, 0.7097], ["Ta", 0.8161, 0.478, 0.8054], ["Ta", 0.8484, 0.8331, 0.7997], ["Ta", 0.1943, 0.5584, 0.6451], ["O", 0.4434, 0.0614, 0.8379], ["O", 0.7868, 0.8118, 0.9129], ["O", 0.1489, 0.4083, 0.9201], ["Ta", 0.5848, 0.1165, 0.8103], ["O", 0.5789, 0.8883, 0.732], ["O", 0.8626, 0.4706, 0.765], ["O", 0.351, 0.7104, 0.627], ["O", 0.1751, 0.9106, 0.8165], ["O", 0.3092, 0.6274, 0.9631], ["Ta", 0.515, 0.1746, 0.6473], ["Ta", 0.0487, 0.9703, 0.7392], ["O", 0.1456, 0.888, 0.6743], ["Ta", 0.8235, 0.8318, 0.8703], ["O", 0.9752, 0.3979, 0.6946], ["Ta", 0.4768, 0.3139, 0.9398], ["O", 0.1504, 0.3151, 0.711], ["O", 0.0369, 0.5311, 0.626], ["Ta", 0.7936, 0.3372, 0.7054], ["Ta", 0.061, 0.5462, 0.7687], ["O", 0.3665, 0.6234, 0.7257], ["O", 0.9268, 0.6537, 0.6754], ["Ta", 0.0913, 0.7555, 0.7019], ["O", 0.3081, 0.2015, 0.964], ["Ta", 0.4005, 0.1058, 0.874], ["O", 0.1818, 0.8795, 0.734], ["O", 0.7945, 0.6562, 0.961], ["O", 0.9173, 0.0374, 0.7413], ["O", 0.4224, 0.0133, 0.7838], ["Ta", 0.2312, 0.9224, 0.7784], ["Ta", 0.1513, 0.2237, 0.9388], ["O", 0.001, 0.5106, 0.8083], ["O", 0.1964, 0.4142, 0.6245], ["O", 0.7442, 0.7963, 0.8343], ["O", 0.4785, 0.2958, 0.6701], ["O", 0.8739, 0.2852, 0.8939], ["O", 0.1314, 0.4407, 0.7536], ["O", 0.2002, 0.863, 0.9582], ["O", 0.1926, 0.7326, 0.7773], ["O", 0.4638, 0.4598, 0.623], ["Si", 0.1243, 0.1918, 0.6894], ["O", 0.1368, 0.6177, 0.9103], ["O", 0.2408, 0.1072, 0.8545], ["O", 0.644, 0.3007, 0.8014], ["O", 0.8735, 0.1415, 0.623], ["O", 0.449, 0.9938, 0.6691], ["O", 0.9749, 0.9582, 0.6253], ["O", 0.01, 0.032, 0.961], ["O", 0.8475, 0.6633, 0.623], ["O", 0.764, 0.1879, 0.7312], ["O", 0.0808, 0.6056, 0.7287], ["O", 0.8212, 0.9989, 0.8692], ["O", 0.8345, 0.8215, 0.6683], ["O", 0.1457, 0.3273, 0.9676], ["Ta", 0.7402, 0.0233, 0.7501], ["Ta", 0.753, 0.6539, 0.6942], ["O", 0.704, 0.0083, 0.914], ["O", 0.5069, 0.5019, 0.9627], ["O", 0.5588, 0.0766, 0.8836], ["O", 0.688, 0.2448, 0.6764], ["O", 0.7094, 0.6284, 0.8728], ["Ta", 0.1783, 0.4989, 0.712], ["Si", 0.5204, 0.7401, 0.7146], ["Si", 0.1134, 0.9823, 0.8378], ["O", 0.6973, 0.0039, 0.6694], ["O", 0.2003, 0.0705, 0.7649], ["O", 0.2742, 0.9503, 0.8952], ["O", 0.5315, 0.3077, 0.8743], ["O", 0.2873, 0.4988, 0.6749], ["O", 0.3661, 0.1438, 0.6241], ["Ta", 0.3094, 0.6117, 0.9257], ["O", 0.3864, 0.8077, 0.9189], ["O", 0.9675, 0.4603, 0.9584], ["O", 0.492, 0.7615, 0.6822], ["O", 0.9844, 0.8412, 0.7732], ["Ta", 0.7416, 0.1141, 0.8792], ["O", 0.9366, 0.787, 0.7183], ["Ta", 0.5222, 0.8909, 0.6527], ["O", 0.4873, 0.0032, 0.9612], ["O", 0.685, 0.8251, 0.9613], ["O", 0.6496, 0.7088, 0.719], ["O", 0.6555, 0.3032, 0.6237]]}, "definitions": "The barrier for holes is the channel's valence edge less the insulator's, and that for electrons is the insulator's conduction edge less the channel's. By our own rule, the glass's valence edge passes over one filled level for every 20 anions, which in oxides usually puts it 0.2 to 0.7 eV under the highest, and with nitrogen can put it further. Its conduction edge passes over up to as many empty levels that are spread over fewer than ten atoms.", "run_times": ["r²SCAN and HSE06 on the channel's crystal (4 atoms): 11 s on 16 vCPUs (Intel Xeon).", "melt, quench and vibrations of the glass with PET-MAD, 6 runs (100 atoms): 1,555 to 1,980 s each on 4 vCPUs (AMD EPYC).", "r²SCAN relaxation of the glass in the DFT code, 6 runs (100 atoms): 198 to 371 s each on 16 vCPUs (AMD EPYC, Intel Xeon).", "levels of the glass in the DFT code, once with HSE06 and twice with dielectric-dependent PBE0, 6 runs (100 atoms): 230 to 503 s each on 16 vCPUs (AMD EPYC, Intel Xeon).", "melt and quench of the insulator on the channel with PET-MAD, 10 runs (284 atoms): 719 to 1,578 s each on 16 vCPUs (AMD EPYC, Intel Xeon).", "r²SCAN relaxation of the stack in the DFT code, 10 runs (374 atoms): 384 to 669 s each on 16 vCPUs (AMD EPYC, Intel Xeon)."]}